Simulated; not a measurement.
{"material": "amorphous MgZnO₂ on Si", "family": "amorphous insulators on silicon, germanium and other cubic channels", "design": {"channel": "Si", "host": "Zn", "guest": "Mg", "share": 0.5, "nitrogen": 0}, "what": "one periodic stack of amorphous MgZnO₂ and Si(001), with two interfaces", "formula": "Mg38Zn38O92Si88", "method": "A stack is periodic, with two abrupt interfaces on Si(001), and has no native oxide, interlayer, hydrogen or fixed charge. The insulator has just enough extra anions to take the electrons of the faces' cut bonds. The insulator was melted and quenched between the faces by the learned potential PET-MAD, with every mass set to 25 u, under restraints that keep the channel whole, its back bonds free of anions, the anions apart and the film unpolarised. Then r²SCAN relaxed it for up to about eight steps at one k-point, with the channel's inner planes held, and lined up the two sides by the potentials at their atoms. The insulator's edges are medians over 6 cells of the glass alone, which PET-MAD quenched and r²SCAN relaxed. They are from PBE0 with 1/ε∞ of exact exchange, in one snapshot of PET-MAD's zero-point and 300 K vibrations. The channel's edges are HSE06's at r²SCAN's lattice, with the valence edge raised as spin–orbit coupling raises r²SCAN's. The code is our DFT code, but for the channel's lattice and spin–orbit shift and the glass's ε∞, which are VASP's.", "check_against_measurements": {"summary": "This method failed its check, against internal photoemission from one group on 12 channels and photoemission from seven groups on silicon. Between channels, a change in the insulator's conduction edge over the channel's valence edge was 0.68 eV off (root mean square), where 0.5 was allowed and predicting no change gives 0.70. A change of insulator was 0.69 eV off for electrons, against 0.64, and 0.87 for holes, against 0.92. Without silica, both were about twice as far off as predicting no change. Against internal photoemission, the conduction edges of insulators other than silica lay 0.5 eV too low on silicon, on average, and 0.5 eV too high on germanium. Barriers for holes were 0.7 eV too high on average, and Al₂O₃'s and HfO₂'s on silicon 0.9 to 2.3 eV too high. Nine of the alloy channels weren't compared, SiGe among them. The channel's gap, which the barrier for electrons subtracts, is unchecked, as are the density, the permittivity and the bonds.", "properties": {}}, "caveats": ["The potential feels no long-range field, and it sets where the ions near the interface end up, and so the interface's dipole. Melting eight pairs again in r²SCAN moved their mean barriers by up to 0.7 eV, and the standard errors leave that out.", "A stack has a gap if r²SCAN gives it over 0.3 eV at its one k-point. The others are averaged in, and the mean is unsound if they are the majority.", "By our own rule, a cell is partly crystallised if its cations' strongest Bragg peak is over half a perfect crystal's. Glassy ones have 0.15 to 0.4 of it, and some lie between.", "The hybrid's gaps of these glasses can miss those of real films by about 2 eV either way. Silica's is 9.9 eV against a measured 8.9 (Afanas'ev and Stesmans, 2000)."], "against_photoemission": "This very pair wasn't compared. In the check's MgO on Si, the insulator's conduction edge over the channel's valence edge is 0.80 eV below one group's measured value, and the barrier for holes is 0.31 eV above what follows from that group's gap of the insulator. This design may miss by another amount.", "this_stack": {"electron_barrier_ev": 0.23, "hole_barrier_ev": 2.681, "r2scan_gap_at_one_k_point_ev": 0.078}, "mean_of_all_stacks": {"electron_barrier_ev": -0.183, "hole_barrier_ev": 3.095, "percent_with_a_gap": 50.0}, "partly_crystallised": false, "strongest_bragg_peak_of_the_cations": 0.24, "mean_atom_of_the_channel_faces": {"bonds_to_insulator_anions": 2.125, "bonds_to_insulator_cations": 0.188, "bonds_along_the_face": 0.0, "share_with_under_four_bonds": 0.0}, "largest_force_left_ev_angstrom": 0.017, "quench_ps": 14.4, "structure_from_learned_potential": {"lattice_angstrom": [[10.88, 0.0, 0.0], [0.0, 10.88, 0.0], [0.0, 0.0, 32.513]], "sites_fractional": [["Si", 0.0274, 0.0225, 0.4217], ["Si", 0.2431, 0.2525, 0.4199], ["Si", 0.0249, 0.5211, 0.4195], ["Si", 0.2332, 0.7294, 0.4242], ["Si", 0.5183, 0.0236, 0.4197], ["Si", 0.7258, 0.2334, 0.4155], ["Si", 0.4683, 0.4771, 0.4151], ["Si", 0.7596, 0.7414, 0.4243], ["Si", 0.1219, 0.3744, 0.3766], ["Si", 0.3725, 0.1265, 0.378], ["Si", 0.1276, 0.8732, 0.3804], ["Si", 0.3711, 0.6305, 0.3769], ["Si", 0.6237, 0.3801, 0.3754], ["Si", 0.8744, 0.1195, 0.3785], ["Si", 0.6274, 0.8692, 0.3812], ["Si", 0.8849, 0.6328, 0.3773], ["Si", 0.9958, 0.2489, 0.3356], ["Si", 0.2507, 0.9981, 0.3365], ["Si", 0.0053, 0.7549, 0.335], ["Si", 0.2484, 0.5005, 0.3349], ["Si", 0.4988, 0.2494, 0.3348], ["Si", 0.7487, 0.9946, 0.3364], ["Si", 0.5009, 0.7528, 0.3362], ["Si", 0.7549, 0.5053, 0.3359], ["Si", 0.125, 0.125, 0.2928], ["Si", 0.375, 0.375, 0.2928], ["Si", 0.125, 0.625, 0.2928], ["Si", 0.375, 0.875, 0.2928], ["Si", 0.625, 0.125, 0.2928], ["Si", 0.875, 0.375, 0.2928], ["Si", 0.625, 0.625, 0.2928], ["Si", 0.875, 0.875, 0.2928], ["Si", 0.0, 0.0, 0.251], ["Si", 0.25, 0.25, 0.251], ["Si", 0.0, 0.5, 0.251], ["Si", 0.25, 0.75, 0.251], ["Si", 0.5, 0.0, 0.251], ["Si", 0.75, 0.25, 0.251], ["Si", 0.5, 0.5, 0.251], ["Si", 0.75, 0.75, 0.251], ["Si", 0.125, 0.375, 0.2091], ["Si", 0.375, 0.125, 0.2091], ["Si", 0.125, 0.875, 0.2091], ["Si", 0.375, 0.625, 0.2091], ["Si", 0.625, 0.375, 0.2091], ["Si", 0.875, 0.125, 0.2091], ["Si", 0.625, 0.875, 0.2091], ["Si", 0.875, 0.625, 0.2091], ["Si", 0.0, 0.25, 0.1673], ["Si", 0.25, 0.0, 0.1673], ["Si", 0.0, 0.75, 0.1673], ["Si", 0.25, 0.5, 0.1673], ["Si", 0.5, 0.25, 0.1673], ["Si", 0.75, 0.0, 0.1673], ["Si", 0.5, 0.75, 0.1673], ["Si", 0.75, 0.5, 0.1673], ["Si", 0.125, 0.125, 0.1255], ["Si", 0.375, 0.375, 0.1255], ["Si", 0.125, 0.625, 0.1255], ["Si", 0.375, 0.875, 0.1255], ["Si", 0.625, 0.125, 0.1255], ["Si", 0.875, 0.375, 0.1255], ["Si", 0.625, 0.625, 0.1255], ["Si", 0.875, 0.875, 0.1255], ["Si", 0.9972, 0.0028, 0.0799], ["Si", 0.2472, 0.2541, 0.0837], ["Si", 0.0056, 0.4994, 0.0851], ["Si", 0.2468, 0.7541, 0.0809], ["Si", 0.5008, 0.9978, 0.0815], ["Si", 0.7474, 0.2469, 0.0813], ["Si", 0.5008, 0.5014, 0.0827], ["Si", 0.7444, 0.7533, 0.0859], ["Si", 0.1228, 0.3776, 0.04], ["Si", 0.3731, 0.1309, 0.0423], ["Si", 0.1239, 0.8794, 0.0354], ["Si", 0.3773, 0.6278, 0.0405], ["Si", 0.6222, 0.3744, 0.0396], ["Si", 0.8677, 0.1262, 0.0349], ["Si", 0.622, 0.8624, 0.0394], ["Si", 0.8777, 0.6314, 0.0497], ["Si", 0.9913, 0.2668, 0.9945], ["Si", 0.2196, 0.0515, 0.9981], ["Si", 0.9722, 0.7558, 0.9999], ["Si", 0.2729, 0.483, 0.0], ["Si", 0.48, 0.2639, 0.9967], ["Si", 0.7647, 0.9615, 0.9962], ["Si", 0.4846, 0.7537, 0.9921], ["Si", 0.7793, 0.4904, 0.008], ["Zn", 0.9606, 0.0086, 0.616], ["O", 0.0421, 0.1718, 0.6266], ["O", 0.7724, 0.9537, 0.7161], ["Mg", 0.3447, 0.419, 0.9223], ["O", 0.7647, 0.2396, 0.6779], ["O", 0.4963, 0.2373, 0.7528], ["Mg", 0.2222, 0.9483, 0.5803], ["Zn", 0.5844, 0.4093, 0.5478], ["O", 0.268, 0.0545, 0.9498], ["O", 0.0036, 0.4168, 0.5666], ["Zn", 0.1965, 0.6715, 0.5202], ["O", 0.7253, 0.4303, 0.745], ["O", 0.4521, 0.9163, 0.8974], ["O", 0.2369, 0.4974, 0.5175], ["O", 0.4977, 0.5493, 0.7374], ["O", 0.5317, 0.3848, 0.6637], ["O", 0.6494, 0.3552, 0.8243], ["Mg", 0.0178, 0.9059, 0.8634], ["O", 0.4856, 0.1824, 0.853], ["Mg", 0.358, 0.3955, 0.4843], ["O", 0.1317, 0.6204, 0.4322], ["Zn", 0.1428, 0.1204, 0.8308], ["Zn", 0.3126, 0.589, 0.8176], ["O", 0.7213, 0.5198, 0.5219], ["Mg", 0.2751, 0.7274, 0.6236], ["Mg", 0.7594, 0.8462, 0.6044], ["Mg", 0.5597, 0.137, 0.4988], ["Mg", 0.0838, 0.7837, 0.6757], ["Mg", 0.637, 0.5421, 0.9242], ["Zn", 0.0186, 0.6207, 0.8368], ["Mg", 0.0852, 0.3936, 0.5069], ["Mg", 0.1409, 0.6519, 0.9217], ["Zn", 0.1282, 0.2681, 0.7145], ["Mg", 0.7922, 0.5942, 0.7597], ["O", 0.0125, 0.0373, 0.7978], ["O", 0.5117, 0.4216, 0.9039], ["Mg", 0.3807, 0.8834, 0.5034], ["Zn", 0.7053, 0.1201, 0.5687], ["O", 0.8037, 0.823, 0.5474], ["O", 0.3306, 0.6659, 0.872], ["Mg", 0.6002, 0.1735, 0.8034], ["Mg", 0.3448, 0.6389, 0.7202], ["O", 0.9493, 0.3073, 0.8428], ["O", 0.7815, 0.2878, 0.4583], ["O", 0.1383, 0.1233, 0.4263], ["Mg", 0.5479, 0.4036, 0.7723], ["O", 0.759, 0.1489, 0.8784], ["O", 0.2062, 0.8793, 0.6457], ["Zn", 0.9334, 0.2633, 0.6628], ["O", 0.4846, 0.5145, 0.4633], ["O", 0.8392, 0.8696, 0.8639], ["O", 0.3724, 0.3699, 0.9837], ["O", 0.0131, 0.2197, 0.5143], ["Zn", 0.8563, 0.5851, 0.657], ["Zn", 0.4377, 0.0149, 0.8491], ["O", 0.697, 0.7568, 0.7798], ["Mg", 0.1523, 0.1173, 0.4929], ["O", 0.4737, 0.2966, 0.5187], ["Mg", 0.1433, 0.9344, 0.7739], ["Zn", 0.8298, 0.4313, 0.5783], ["Mg", 0.6921, 0.9453, 0.7704], ["O", 0.2273, 0.2754, 0.4706], ["O", 0.9147, 0.8299, 0.6426], ["O", 0.2353, 0.2353, 0.7978], ["O", 0.0292, 0.8775, 0.7283], ["O", 0.1682, 0.6509, 0.716], ["O", 0.2734, 0.963, 0.8228], ["O", 0.8027, 0.8277, 0.462], ["O", 0.2425, 0.5359, 0.9544], ["Zn", 0.0746, 0.5022, 0.7078], ["Mg", 0.352, 0.2963, 0.8411], ["O", 0.3649, 0.3685, 0.4209], ["O", 0.4791, 0.9936, 0.4667], ["Zn", 0.5471, 0.4927, 0.8499], ["Mg", 0.9297, 0.0324, 0.7429], ["Zn", 0.086, 0.4875, 0.6149], ["Mg", 0.7982, 0.2641, 0.7376], ["Zn", 0.8463, 0.8025, 0.6995], ["Zn", 0.4852, 0.7376, 0.8935], ["O", 0.9972, 0.9991, 0.4709], ["Zn", 0.6281, 0.4925, 0.699], ["O", 0.0098, 0.6636, 0.9637], ["Mg", 0.0484, 0.7154, 0.7562], ["O", 0.2315, 0.2623, 0.5643], ["O", 0.1076, 0.1493, 0.9922], ["O", 0.272, 0.0184, 0.5245], ["O", 0.3055, 0.7743, 0.5645], ["O", 0.9707, 0.1964, 0.7204], ["Mg", 0.5057, 0.0137, 0.9476], ["O", 0.8869, 0.3941, 0.9923], ["O", 0.73, 0.0694, 0.5109], ["Zn", 0.0496, 0.238, 0.5716], ["O", 0.3715, 0.7264, 0.7761], ["Zn", 0.2389, 0.8016, 0.8479], ["O", 0.5398, 0.7794, 0.5146], ["Mg", 0.8456, 0.6493, 0.5416], ["O", 0.7009, 0.6532, 0.6823], ["O", 0.8545, 0.5879, 0.8166], ["O", 0.4147, 0.4464, 0.8137], ["O", 0.0211, 0.7051, 0.5305], ["O", 0.7536, 0.5698, 0.9672], ["O", 0.5264, 0.1937, 0.9559], ["O", 0.7764, 0.4189, 0.9012], ["Mg", 0.9559, 0.874, 0.5153], ["Zn", 0.8701, 0.1539, 0.4917], ["Zn", 0.3949, 0.9031, 0.776], ["O", 0.8274, 0.5998, 0.5995], ["Zn", 0.4691, 0.2342, 0.6931], ["O", 0.7063, 0.6125, 0.4433], ["Zn", 0.7212, 0.0606, 0.6721], ["O", 0.0838, 0.7781, 0.813], ["O", 0.6156, 0.1393, 0.4317], ["Zn", 0.5437, 0.6878, 0.771], ["Zn", 0.1552, 0.3875, 0.7744], ["Zn", 0.8774, 0.2655, 0.9018], ["Mg", 0.6426, 0.2716, 0.6365], ["Mg", 0.2914, 0.8931, 0.9276], ["O", 0.6219, 0.6457, 0.8691], ["O", 0.9196, 0.6426, 0.7206], ["Zn", 0.4953, 0.0053, 0.6131], ["O", 0.7788, 0.0306, 0.6141], ["O", 0.148, 0.8237, 0.9007], ["O", 0.15, 0.5098, 0.8146], ["Zn", 0.2412, 0.2316, 0.6275], ["Mg", 0.5938, 0.6256, 0.4901], ["O", 0.2798, 0.1994, 0.6926], ["O", 0.4678, 0.529, 0.5772], ["Zn", 0.0191, 0.7606, 0.5896], ["O", 0.2887, 0.9877, 0.7374], ["O", 0.5241, 0.677, 0.9514], ["O", 0.3236, 0.0701, 0.6154], ["O", 0.6904, 0.9859, 0.9529], ["Mg", 0.612, 0.2715, 0.8888], ["O", 0.7678, 0.124, 0.7799], ["O", 0.5371, 0.9888, 0.7959], ["Zn", 0.0941, 0.3935, 0.8646], ["O", 0.9713, 0.471, 0.4633], ["O", 0.1101, 0.6584, 0.6266], ["O", 0.2558, 0.4195, 0.6266], ["Zn", 0.4816, 0.7156, 0.5677], ["O", 0.2746, 0.7705, 0.47], ["Mg", 0.7554, 0.7281, 0.8389], ["O", 0.0034, 0.277, 0.9428], ["Mg", 0.1431, 0.172, 0.922], ["Mg", 0.8865, 0.1379, 0.8288], ["O", 0.0527, 0.0806, 0.8793], ["O", 0.3995, 0.6589, 0.6614], ["O", 0.5545, 0.117, 0.6569], ["Mg", 0.8098, 0.4263, 0.8407], ["O", 0.0425, 0.9345, 0.5694], ["O", 0.7041, 0.306, 0.5816], ["Zn", 0.6863, 0.8885, 0.5079], ["Zn", 0.366, 0.1523, 0.5521], ["Mg", 0.3074, 0.4268, 0.5669], ["O", 0.2365, 0.3104, 0.889], ["O", 0.4066, 0.8733, 0.9769], ["Zn", 0.7673, 0.9831, 0.8993], ["Mg", 0.3347, 0.1553, 0.7549], ["O", 0.5303, 0.0756, 0.5587], ["O", 0.0301, 0.544, 0.8908], ["O", 0.9735, 0.443, 0.6625], ["Zn", 0.4163, 0.4925, 0.6376], ["O", 0.5712, 0.831, 0.6106], ["Zn", 0.2736, 0.0113, 0.676], ["Mg", 0.7912, 0.4645, 0.4688], ["O", 0.8753, 0.8642, 0.9843], ["Zn", 0.564, 0.7178, 0.6547], ["Mg", 0.9085, 0.5127, 0.9362]]}, "structure_after_r2scan": {"lattice_angstrom": [[10.88, 0.0, 0.0], [0.0, 10.88, 0.0], [0.0, 0.0, 32.513]], "sites_fractional": [["Si", 0.029, 0.0212, 0.4218], ["Si", 0.2423, 0.251, 0.421], ["Si", 0.0249, 0.5188, 0.4201], ["Si", 0.2329, 0.7273, 0.4246], ["Si", 0.5187, 0.0228, 0.4199], ["Si", 0.7272, 0.232, 0.4165], ["Si", 0.4672, 0.4731, 0.4158], ["Si", 0.7613, 0.7396, 0.4258], ["Si", 0.122, 0.3736, 0.3761], ["Si", 0.3732, 0.1254, 0.3774], ["Si", 0.1286, 0.8719, 0.3803], ["Si", 0.372, 0.6289, 0.3774], ["Si", 0.6248, 0.379, 0.376], ["Si", 0.8755, 0.1192, 0.3789], ["Si", 0.6284, 0.8676, 0.3815], ["Si", 0.8844, 0.631, 0.3774], ["Si", 0.9961, 0.2481, 0.3358], ["Si", 0.2505, 0.9977, 0.3364], ["Si", 0.0052, 0.7536, 0.3354], ["Si", 0.2486, 0.5007, 0.3355], ["Si", 0.4993, 0.2495, 0.3353], ["Si", 0.7489, 0.9946, 0.337], ["Si", 0.501, 0.7517, 0.3365], ["Si", 0.7542, 0.5047, 0.3362], ["Si", 0.125, 0.125, 0.2928], ["Si", 0.375, 0.375, 0.2928], ["Si", 0.125, 0.625, 0.2928], ["Si", 0.375, 0.875, 0.2928], ["Si", 0.625, 0.125, 0.2928], ["Si", 0.875, 0.375, 0.2928], ["Si", 0.625, 0.625, 0.2928], ["Si", 0.875, 0.875, 0.2928], ["Si", 0.0, 0.0, 0.251], ["Si", 0.25, 0.25, 0.251], ["Si", 0.0, 0.5, 0.251], ["Si", 0.25, 0.75, 0.251], ["Si", 0.5, 0.0, 0.251], ["Si", 0.75, 0.25, 0.251], ["Si", 0.5, 0.5, 0.251], ["Si", 0.75, 0.75, 0.251], ["Si", 0.125, 0.375, 0.2091], ["Si", 0.375, 0.125, 0.2091], ["Si", 0.125, 0.875, 0.2091], ["Si", 0.375, 0.625, 0.2091], ["Si", 0.625, 0.375, 0.2091], ["Si", 0.875, 0.125, 0.2091], ["Si", 0.625, 0.875, 0.2091], ["Si", 0.875, 0.625, 0.2091], ["Si", 0.0, 0.25, 0.1673], ["Si", 0.25, 0.0, 0.1673], ["Si", 0.0, 0.75, 0.1673], ["Si", 0.25, 0.5, 0.1673], ["Si", 0.5, 0.25, 0.1673], ["Si", 0.75, 0.0, 0.1673], ["Si", 0.5, 0.75, 0.1673], ["Si", 0.75, 0.5, 0.1673], ["Si", 0.125, 0.125, 0.1255], ["Si", 0.375, 0.375, 0.1255], ["Si", 0.125, 0.625, 0.1255], ["Si", 0.375, 0.875, 0.1255], ["Si", 0.625, 0.125, 0.1255], ["Si", 0.875, 0.375, 0.1255], ["Si", 0.625, 0.625, 0.1255], ["Si", 0.875, 0.875, 0.1255], ["Si", 0.9975, 0.002, 0.0801], ["Si", 0.2481, 0.2533, 0.0836], ["Si", 0.0056, 0.4991, 0.0853], ["Si", 0.2473, 0.7534, 0.0812], ["Si", 0.5015, 0.9963, 0.0817], ["Si", 0.7479, 0.2464, 0.0816], ["Si", 0.5011, 0.5005, 0.083], ["Si", 0.7451, 0.7528, 0.0862], ["Si", 0.1221, 0.3761, 0.0403], ["Si", 0.374, 0.1283, 0.0423], ["Si", 0.1242, 0.8778, 0.0355], ["Si", 0.3768, 0.6258, 0.0409], ["Si", 0.6222, 0.3735, 0.0398], ["Si", 0.8676, 0.1249, 0.0353], ["Si", 0.6216, 0.8603, 0.0396], ["Si", 0.8774, 0.6302, 0.05], ["Si", 0.9909, 0.2653, 0.9951], ["Si", 0.2197, 0.0495, 0.9989], ["Si", 0.9706, 0.7556, 0.0005], ["Si", 0.2723, 0.4809, 0.001], ["Si", 0.4798, 0.263, 0.9973], ["Si", 0.7642, 0.961, 0.9972], ["Si", 0.4855, 0.7497, 0.993], ["Si", 0.7793, 0.4892, 0.0084], ["Zn", 0.9612, 0.0021, 0.6169], ["O", 0.0445, 0.1632, 0.627], ["O", 0.771, 0.9507, 0.7167], ["Mg", 0.3432, 0.4176, 0.9233], ["O", 0.768, 0.2356, 0.6779], ["O", 0.499, 0.2341, 0.7526], ["Mg", 0.2199, 0.9458, 0.5808], ["Zn", 0.586, 0.4054, 0.5488], ["O", 0.2689, 0.0505, 0.9505], ["O", 0.0071, 0.4086, 0.5678], ["Zn", 0.1938, 0.6682, 0.5216], ["O", 0.7278, 0.4286, 0.7434], ["O", 0.4527, 0.9135, 0.8984], ["O", 0.2368, 0.4942, 0.518], ["O", 0.4993, 0.5479, 0.7373], ["O", 0.5334, 0.3823, 0.6636], ["O", 0.6527, 0.3555, 0.822], ["Mg", 0.017, 0.9024, 0.8651], ["O", 0.4877, 0.1806, 0.8542], ["Mg", 0.3592, 0.3913, 0.4858], ["O", 0.1312, 0.6183, 0.4317], ["Zn", 0.1438, 0.117, 0.8317], ["Zn", 0.3149, 0.5843, 0.8189], ["O", 0.7192, 0.5158, 0.5227], ["Mg", 0.2701, 0.7251, 0.625], ["Mg", 0.7561, 0.8459, 0.6057], ["Mg", 0.5627, 0.1334, 0.4994], ["Mg", 0.0763, 0.7812, 0.6766], ["Mg", 0.6344, 0.5396, 0.9247], ["Zn", 0.0215, 0.6163, 0.8373], ["Mg", 0.0854, 0.3893, 0.508], ["Mg", 0.1368, 0.6486, 0.9231], ["Zn", 0.1302, 0.2612, 0.7166], ["Mg", 0.7939, 0.5899, 0.7601], ["O", 0.014, 0.0344, 0.7986], ["O", 0.5094, 0.4182, 0.904], ["Mg", 0.3797, 0.8813, 0.5035], ["Zn", 0.7043, 0.1123, 0.5692], ["O", 0.7994, 0.8133, 0.5492], ["O", 0.3326, 0.6653, 0.8718], ["Mg", 0.6038, 0.1744, 0.8052], ["Mg", 0.345, 0.6368, 0.7213], ["O", 0.9489, 0.3033, 0.8437], ["O", 0.7808, 0.2846, 0.4597], ["O", 0.1404, 0.1221, 0.4262], ["Mg", 0.5487, 0.4012, 0.7716], ["O", 0.7568, 0.1461, 0.8791], ["O", 0.1995, 0.8772, 0.646], ["Zn", 0.938, 0.2557, 0.6638], ["O", 0.4834, 0.5113, 0.4638], ["O", 0.8376, 0.8683, 0.864], ["O", 0.3716, 0.368, 0.9844], ["O", 0.015, 0.2144, 0.515], ["Zn", 0.8645, 0.5778, 0.6602], ["Zn", 0.4399, 0.0124, 0.8501], ["O", 0.6981, 0.7542, 0.7801], ["Mg", 0.1525, 0.1119, 0.4935], ["O", 0.4777, 0.2915, 0.5185], ["Mg", 0.1444, 0.9303, 0.775], ["Zn", 0.8344, 0.416, 0.581], ["Mg", 0.6911, 0.9441, 0.7713], ["O", 0.2269, 0.2726, 0.4714], ["O", 0.9111, 0.8267, 0.6429], ["O", 0.2401, 0.2293, 0.7988], ["O", 0.0322, 0.8753, 0.7293], ["O", 0.1682, 0.6469, 0.7166], ["O", 0.2743, 0.9598, 0.8234], ["O", 0.8053, 0.8256, 0.4634], ["O", 0.2409, 0.5345, 0.9554], ["Zn", 0.0912, 0.4904, 0.7092], ["Mg", 0.3534, 0.2936, 0.8427], ["O", 0.3644, 0.3636, 0.4212], ["O", 0.4773, 0.9925, 0.4665], ["Zn", 0.5511, 0.485, 0.8499], ["Mg", 0.9309, 0.0265, 0.7437], ["Zn", 0.0851, 0.483, 0.6164], ["Mg", 0.7992, 0.2609, 0.7379], ["Zn", 0.8306, 0.7954, 0.6987], ["Zn", 0.4869, 0.7349, 0.894], ["O", 0.9998, 0.9947, 0.4707], ["Zn", 0.6291, 0.4927, 0.6985], ["O", 0.0055, 0.6631, 0.9639], ["Mg", 0.0462, 0.7126, 0.756], ["O", 0.2361, 0.2602, 0.5652], ["O", 0.1085, 0.1479, 0.9924], ["O", 0.2719, 0.015, 0.5251], ["O", 0.3018, 0.7697, 0.5656], ["O", 0.9726, 0.1899, 0.7211], ["Mg", 0.503, 0.0113, 0.9493], ["O", 0.8871, 0.3933, 0.9924], ["O", 0.7318, 0.063, 0.5112], ["Zn", 0.0548, 0.2303, 0.5724], ["O", 0.373, 0.7226, 0.7769], ["Zn", 0.239, 0.7993, 0.8488], ["O", 0.5365, 0.7758, 0.5147], ["Mg", 0.8427, 0.6394, 0.5457], ["O", 0.6997, 0.6551, 0.6814], ["O", 0.8568, 0.5847, 0.8167], ["O", 0.4157, 0.4415, 0.8136], ["O", 0.0171, 0.6975, 0.5313], ["O", 0.7519, 0.5678, 0.9675], ["O", 0.5258, 0.1946, 0.9555], ["O", 0.7743, 0.4157, 0.9019], ["Mg", 0.9499, 0.8657, 0.5149], ["Zn", 0.8721, 0.1481, 0.4925], ["Zn", 0.3953, 0.8989, 0.7772], ["O", 0.829, 0.5813, 0.6027], ["Zn", 0.4701, 0.231, 0.6933], ["O", 0.7066, 0.6113, 0.4444], ["Zn", 0.722, 0.0579, 0.6728], ["O", 0.0854, 0.7732, 0.8132], ["O", 0.6163, 0.1372, 0.4314], ["Zn", 0.5449, 0.6836, 0.7722], ["Zn", 0.164, 0.3829, 0.7758], ["Zn", 0.8751, 0.2625, 0.9026], ["Mg", 0.6448, 0.2682, 0.6371], ["Mg", 0.2914, 0.888, 0.9287], ["O", 0.6224, 0.6411, 0.8693], ["O", 0.916, 0.6434, 0.7193], ["Zn", 0.4933, 0.0027, 0.6136], ["O", 0.7792, 0.0272, 0.6146], ["O", 0.1475, 0.8194, 0.9015], ["O", 0.1524, 0.5028, 0.8165], ["Zn", 0.246, 0.2284, 0.6286], ["Mg", 0.5931, 0.6213, 0.4913], ["O", 0.2807, 0.1937, 0.6927], ["O", 0.4671, 0.5255, 0.5776], ["Zn", 0.0193, 0.7588, 0.59], ["O", 0.2899, 0.9829, 0.7378], ["O", 0.5234, 0.6731, 0.9519], ["O", 0.3229, 0.0655, 0.6157], ["O", 0.6893, 0.9866, 0.9539], ["Mg", 0.6062, 0.2625, 0.8946], ["O", 0.7691, 0.1203, 0.7806], ["O", 0.5359, 0.9887, 0.7963], ["Zn", 0.0934, 0.3888, 0.8661], ["O", 0.9722, 0.4664, 0.4634], ["O", 0.1059, 0.6547, 0.6275], ["O", 0.2569, 0.4166, 0.628], ["Zn", 0.4783, 0.7139, 0.5683], ["O", 0.2722, 0.7689, 0.4705], ["Mg", 0.7562, 0.7245, 0.8394], ["O", 0.0014, 0.2724, 0.9434], ["Mg", 0.1425, 0.1679, 0.9232], ["Mg", 0.8874, 0.1339, 0.8297], ["O", 0.0535, 0.0767, 0.8801], ["O", 0.3966, 0.6574, 0.662], ["O", 0.5557, 0.1149, 0.6565], ["Mg", 0.8107, 0.4229, 0.8416], ["O", 0.04, 0.9302, 0.5688], ["O", 0.704, 0.2977, 0.5815], ["Zn", 0.6836, 0.8829, 0.5097], ["Zn", 0.3682, 0.1487, 0.5523], ["Mg", 0.3058, 0.4272, 0.5684], ["O", 0.2365, 0.3068, 0.8903], ["O", 0.4062, 0.869, 0.9779], ["Zn", 0.7644, 0.9803, 0.9], ["Mg", 0.34, 0.1488, 0.756], ["O", 0.5301, 0.0668, 0.5579], ["O", 0.0281, 0.5404, 0.8914], ["O", 0.9823, 0.4343, 0.6653], ["Zn", 0.4174, 0.4907, 0.6385], ["O", 0.5681, 0.8292, 0.6109], ["Zn", 0.2678, 0.0072, 0.6771], ["Mg", 0.7919, 0.4621, 0.47], ["O", 0.8746, 0.8642, 0.9847], ["Zn", 0.5602, 0.7164, 0.6552], ["Mg", 0.9056, 0.511, 0.9366]]}, "definitions": "The barrier for holes is the channel's valence edge less the insulator's, and that for electrons is the insulator's conduction edge less the channel's. By our own rule, the glass's valence edge passes over one filled level for every 20 anions, which in oxides usually puts it 0.2 to 0.7 eV under the highest, and with nitrogen can put it further. Its conduction edge passes over up to as many empty levels that are spread over fewer than ten atoms.", "run_times": ["r²SCAN and HSE06 on the channel's crystal in our DFT code (8 atoms): 26 s on 16 vCPUs (Intel Xeon).", "melt, quench and vibrations of the glass with PET-MAD, 6 runs (136 atoms): 1,378 to 4,436 s each on 4 vCPUs (AMD EPYC, Intel Xeon).", "r²SCAN relaxation of the glass in our DFT code, 6 runs (136 atoms): 295 to 636 s each on 16 vCPUs (AMD EPYC, Intel Xeon).", "levels of the glass in our DFT code, once with HSE06 and twice with dielectric-dependent PBE0, 6 runs (136 atoms): 418 to 1,185 s each on 16 vCPUs (AMD EPYC, Intel Xeon).", "melt and quench of the insulator on the channel with PET-MAD, 10 runs (256 atoms): 845 to 4,415 s each on 16 vCPUs (AMD EPYC, Intel Xeon).", "r²SCAN relaxation of the stack in our DFT code, 10 runs (256 atoms): 125 to 517 s each on 16 vCPUs (AMD EPYC, Intel Xeon)."]}